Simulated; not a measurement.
{"material": "amorphous Al₀.₉Ta₀.₁O₁.₆ on GaN", "family": "amorphous insulators on GaN and silicon carbide", "design": {"channel": "GaN", "host": "Al", "guest": "Ta", "share": 0.1, "nitrogen": 0}, "what": "one periodic stack of amorphous Al₀.₉Ta₀.₁O₁.₆ and GaN(0001), with two interfaces", "formula": "Al43Ga120Ta5H18N120O86", "method": "Quenched from the melt with the learned potential PET-MAD, and partly relaxed in r²SCAN with the channel's inner planes held. The barriers use this stack's line-up, HSE06 edges for the channel, and dielectric-dependent PBE0 edges for the vibrating glass. The channel is two mirrored halves, whose backs are capped with hydrogen and face each other across a gap.", "check_against_measurements": {"summary": "Barriers for holes were compared with 18 photoemission values from three groups, mostly of simple oxides on GaN. A change of insulator within one group's values was 0.63 eV off, against 1.03 eV for predicting no change, but among the metal oxides alone it was hardly better than predicting no change. Barriers for electrons failed the same check (1.6 eV off, no better than no change), and oxynitrides, the interface's own dipole and the other properties are unchecked.", "properties": {"barrier for holes": {"bar": "missed, with an error in a change of 0.63 eV, where 0.5 was allowed and predicting no change gives 1.03", "least_change_taken_as_resolved": "0.65 eV"}}, "failed": {"barrier for electrons": "an error in a change of 1.63 eV, against a bar of 0.50 and 1.60 for predicting no change"}}, "known_limit": "Against 12 measured cases on GaN and SiC, ten of this method's conduction edges were within about 0.8 eV, as often high as low. MgO's was about 3 eV too low, and that of an oxide of Al and Ti 1.5 eV too high. So a change in the barrier for electrons between insulators was no better than predicting none.", "caveats": ["By our own rule, a cell is partly crystallised if its cations' strongest Bragg peak is over half a perfect crystal's. Glassy ones have 0.15 to 0.4 of it, and some lie between.", "The hybrid's gaps of these glasses can miss those of real films by about 2 eV either way. Silica's is 9.9 eV against a measured 8.9 (Afanas'ev and Stesmans, 2000), and MgO's barriers on GaN are 2.3 eV for holes and 0.1 for electrons, against a measured 1.2 and 2.8 (Supardan and colleagues, 2019)."], "against_photoemission": "This very pair wasn't compared. In the check's Al₂O₃ on GaN, the insulator's conduction edge over the channel's valence edge is 0.13 eV above the median of 3 series of measurements (whose values span 0.8 eV), and the barrier for holes is within 0.1 eV of the median of 2 series of measurements (whose values span 0.8 eV). This design may miss by another amount.", "quench_ps": 13.8, "partly_crystallised": false, "strongest_bragg_peak_of_the_cations": 0.202, "barriers_ev": {"electrons": 2.664, "holes": 1.34}, "r2scan_gap_at_one_k_point_ev": 1.698, "largest_force_left_ev_angstrom": 0.04, "structure_from_learned_potential": {"lattice_angstrom": [[9.567, 5.524, 0.0], [-9.567, 5.524, 0.0], [0.0, 0.0, 45.767]], "sites_fractional": [["Ga", 0.0037, 0.4987, 0.6127], ["Ga", 0.1632, 0.8282, 0.612], ["Ga", 0.0048, 0.9959, 0.614], ["Ga", 0.1727, 0.3307, 0.6138], ["Ga", 0.3318, 0.6658, 0.6117], ["Ga", 0.3397, 0.1683, 0.6107], ["Ga", 0.5041, 0.5074, 0.6161], ["Ga", 0.6708, 0.8356, 0.6098], ["Ga", 0.501, 0.0013, 0.6115], ["Ga", 0.6686, 0.3405, 0.6144], ["Ga", 0.8377, 0.6685, 0.6133], ["Ga", 0.8379, 0.1677, 0.6091], ["N", 0.1669, 0.6643, 0.5978], ["N", 0.333, 0.9964, 0.5989], ["N", 0.1686, 0.163, 0.5988], ["N", 0.3369, 0.5004, 0.6], ["N", 0.5006, 0.8338, 0.5988], ["N", 0.5017, 0.3404, 0.5994], ["N", 0.6683, 0.6661, 0.5991], ["N", 0.841, 0.0007, 0.5982], ["N", 0.6681, 0.1709, 0.599], ["N", 0.8389, 0.5024, 0.5995], ["N", 0.0011, 0.8332, 0.598], ["N", 0.0072, 0.3342, 0.5988], ["Ga", 0.1663, 0.6662, 0.5558], ["Ga", 0.3327, 0.999, 0.5559], ["Ga", 0.1661, 0.1658, 0.5563], ["Ga", 0.3343, 0.4995, 0.5568], ["Ga", 0.4995, 0.8332, 0.5558], ["Ga", 0.5007, 0.3354, 0.5566], ["Ga", 0.6664, 0.6651, 0.5564], ["Ga", 0.8354, 0.9999, 0.5556], ["Ga", 0.6664, 0.168, 0.5561], ["Ga", 0.8342, 0.5006, 0.5567], ["Ga", 0.9998, 0.8335, 0.556], ["Ga", 0.0022, 0.3345, 0.556], ["N", 0.0, 0.5, 0.5423], ["N", 0.1667, 0.8333, 0.5423], ["N", 0.0, 0.0, 0.5423], ["N", 0.1667, 0.3333, 0.5423], ["N", 0.3333, 0.6667, 0.5423], ["N", 0.3333, 0.1667, 0.5423], ["N", 0.5, 0.5, 0.5423], ["N", 0.6667, 0.8333, 0.5423], ["N", 0.5, 0.0, 0.5423], ["N", 0.6667, 0.3333, 0.5423], ["N", 0.8333, 0.6667, 0.5423], ["N", 0.8333, 0.1667, 0.5423], ["Ga", 0.0, 0.5, 0.4996], ["Ga", 0.1667, 0.8333, 0.4996], ["Ga", 0.0, 0.0, 0.4996], ["Ga", 0.1667, 0.3333, 0.4996], ["Ga", 0.3333, 0.6667, 0.4996], ["Ga", 0.3333, 0.1667, 0.4996], ["Ga", 0.5, 0.5, 0.4996], ["Ga", 0.6667, 0.8333, 0.4996], ["Ga", 0.5, 0.0, 0.4996], ["Ga", 0.6667, 0.3333, 0.4996], ["Ga", 0.8333, 0.6667, 0.4996], ["Ga", 0.8333, 0.1667, 0.4996], ["N", 0.1667, 0.6667, 0.4856], ["N", 0.3333, 1.0, 0.4856], ["N", 0.1667, 0.1667, 0.4856], ["N", 0.3333, 0.5, 0.4856], ["N", 0.5, 0.8333, 0.4856], ["N", 0.5, 0.3333, 0.4856], ["N", 0.6667, 0.6667, 0.4856], ["N", 0.8333, 1.0, 0.4856], ["N", 0.6667, 0.1667, 0.4856], ["N", 0.8333, 0.5, 0.4856], ["N", 0.0, 0.8333, 0.4856], ["N", 1.0, 0.3333, 0.4856], ["Ga", 0.1667, 0.6667, 0.4428], ["Ga", 0.3333, 1.0, 0.4428], ["Ga", 0.1667, 0.1667, 0.4428], ["Ga", 0.3333, 0.5, 0.4428], ["Ga", 0.5, 0.8333, 0.4428], ["Ga", 0.5, 0.3333, 0.4428], ["Ga", 0.6667, 0.6667, 0.4428], ["Ga", 0.8333, 1.0, 0.4428], ["Ga", 0.6667, 0.1667, 0.4428], ["Ga", 0.8333, 0.5, 0.4428], ["Ga", 0.0, 0.8333, 0.4428], ["Ga", 1.0, 0.3333, 0.4428], ["N", 0.0, 0.5, 0.4288], ["N", 0.1667, 0.8333, 0.4288], ["N", 0.0, 0.0, 0.4288], ["N", 0.1667, 0.3333, 0.4288], ["N", 0.3333, 0.6667, 0.4288], ["N", 0.3333, 0.1667, 0.4288], ["N", 0.5, 0.5, 0.4288], ["N", 0.6667, 0.8333, 0.4288], ["N", 0.5, 0.0, 0.4288], ["N", 0.6667, 0.3333, 0.4288], ["N", 0.8333, 0.6667, 0.4288], ["N", 0.8333, 0.1667, 0.4288], ["Ga", 0.0, 0.5, 0.3861], ["Ga", 0.1667, 0.8333, 0.3861], ["Ga", 0.0, 0.0, 0.3861], ["Ga", 0.1667, 0.3333, 0.3861], ["Ga", 0.3333, 0.6667, 0.3861], ["Ga", 0.3333, 0.1667, 0.3861], ["Ga", 0.5, 0.5, 0.3861], ["Ga", 0.6667, 0.8333, 0.3861], ["Ga", 0.5, 0.0, 0.3861], ["Ga", 0.6667, 0.3333, 0.3861], ["Ga", 0.8333, 0.6667, 0.3861], ["Ga", 0.8333, 0.1667, 0.3861], ["N", 0.1667, 0.6667, 0.3721], ["N", 0.3333, 1.0, 0.3721], ["N", 0.1667, 0.1667, 0.3721], ["N", 0.3333, 0.5, 0.3721], ["N", 0.5, 0.8333, 0.3721], ["N", 0.5, 0.3333, 0.3721], ["N", 0.6667, 0.6667, 0.3721], ["N", 0.8333, 1.0, 0.3721], ["N", 0.6667, 0.1667, 0.3721], ["N", 0.8333, 0.5, 0.3721], ["N", 0.0, 0.8333, 0.3721], ["N", 1.0, 0.3333, 0.3721], ["H", 0.3333, 1.0, 0.3498], ["H", 0.1667, 0.1667, 0.3498], ["H", 0.3333, 0.5, 0.3498], ["H", 0.5, 0.8333, 0.3498], ["H", 0.6667, 0.6667, 0.3498], ["H", 0.6667, 0.1667, 0.3498], ["H", 0.8333, 0.5, 0.3498], ["H", 0.0, 0.8333, 0.3498], ["H", 1.0, 0.3333, 0.3498], ["Ga", 0.9994, 0.5042, 0.002], ["Ga", 0.17, 0.8347, 0.0012], ["Ga", 0.0045, 0.0029, 0.9995], ["Ga", 0.1637, 0.3341, 0.0004], ["Ga", 0.3334, 0.6692, 0.9994], ["Ga", 0.336, 0.1665, 0.9991], ["Ga", 0.4912, 0.4966, 0.9969], ["Ga", 0.6726, 0.8388, 0.9972], ["Ga", 0.5099, 0.0069, 0.9985], ["Ga", 0.6715, 0.3441, 0.9985], ["Ga", 0.8329, 0.6733, 0.0015], ["Ga", 0.8366, 0.1712, 0.0038], ["N", 0.169, 0.6691, 0.0145], ["N", 0.3398, 0.9999, 0.0139], ["N", 0.1686, 0.1696, 0.0136], ["N", 0.3318, 0.5023, 0.0136], ["N", 0.5035, 0.8347, 0.0121], ["N", 0.5008, 0.3367, 0.0125], ["N", 0.6594, 0.6659, 0.0123], ["N", 0.8365, 0.0004, 0.0143], ["N", 0.6698, 0.1772, 0.0142], ["N", 0.8349, 0.5075, 0.0147], ["N", 0.0034, 0.8366, 0.0146], ["N", 0.0024, 0.34, 0.0159], ["Ga", 0.1675, 0.6671, 0.057], ["Ga", 0.3349, 0.0002, 0.0564], ["Ga", 0.1669, 0.1669, 0.0563], ["Ga", 0.3336, 0.5004, 0.0562], ["Ga", 0.5009, 0.8337, 0.0557], ["Ga", 0.5002, 0.3342, 0.0557], ["Ga", 0.6644, 0.6663, 0.0558], ["Ga", 0.8337, 0.9988, 0.0568], ["Ga", 0.6662, 0.1683, 0.0567], ["Ga", 0.8331, 0.5004, 0.057], ["Ga", 0.0007, 0.8339, 0.057], ["Ga", 0.0011, 0.3345, 0.0577], ["N", 0.0, 0.5, 0.0707], ["N", 0.1667, 0.8333, 0.0707], ["N", 0.0, 0.0, 0.0707], ["N", 0.1667, 0.3333, 0.0707], ["N", 0.3333, 0.6667, 0.0707], ["N", 0.3333, 0.1667, 0.0707], ["N", 0.5, 0.5, 0.0707], ["N", 0.6667, 0.8333, 0.0707], ["N", 0.5, 0.0, 0.0707], ["N", 0.6667, 0.3333, 0.0707], ["N", 0.8333, 0.6667, 0.0707], ["N", 0.8333, 0.1667, 0.0707], ["Ga", 0.0, 0.5, 0.1135], ["Ga", 0.1667, 0.8333, 0.1135], ["Ga", 0.0, 0.0, 0.1135], ["Ga", 0.1667, 0.3333, 0.1135], ["Ga", 0.3333, 0.6667, 0.1135], ["Ga", 0.3333, 0.1667, 0.1135], ["Ga", 0.5, 0.5, 0.1135], ["Ga", 0.6667, 0.8333, 0.1135], ["Ga", 0.5, 0.0, 0.1135], ["Ga", 0.6667, 0.3333, 0.1135], ["Ga", 0.8333, 0.6667, 0.1135], ["Ga", 0.8333, 0.1667, 0.1135], ["N", 0.1667, 0.6667, 0.1275], ["N", 0.3333, 1.0, 0.1275], ["N", 0.1667, 0.1667, 0.1275], ["N", 0.3333, 0.5, 0.1275], ["N", 0.5, 0.8333, 0.1275], ["N", 0.5, 0.3333, 0.1275], ["N", 0.6667, 0.6667, 0.1275], ["N", 0.8333, 1.0, 0.1275], ["N", 0.6667, 0.1667, 0.1275], ["N", 0.8333, 0.5, 0.1275], ["N", 0.0, 0.8333, 0.1275], ["N", 1.0, 0.3333, 0.1275], ["Ga", 0.1667, 0.6667, 0.1702], ["Ga", 0.3333, 1.0, 0.1702], ["Ga", 0.1667, 0.1667, 0.1702], ["Ga", 0.3333, 0.5, 0.1702], ["Ga", 0.5, 0.8333, 0.1702], ["Ga", 0.5, 0.3333, 0.1702], ["Ga", 0.6667, 0.6667, 0.1702], ["Ga", 0.8333, 1.0, 0.1702], ["Ga", 0.6667, 0.1667, 0.1702], ["Ga", 0.8333, 0.5, 0.1702], ["Ga", 0.0, 0.8333, 0.1702], ["Ga", 1.0, 0.3333, 0.1702], ["N", 0.0, 0.5, 0.1842], ["N", 0.1667, 0.8333, 0.1842], ["N", 0.0, 0.0, 0.1842], ["N", 0.1667, 0.3333, 0.1842], ["N", 0.3333, 0.6667, 0.1842], ["N", 0.3333, 0.1667, 0.1842], ["N", 0.5, 0.5, 0.1842], ["N", 0.6667, 0.8333, 0.1842], ["N", 0.5, 0.0, 0.1842], ["N", 0.6667, 0.3333, 0.1842], ["N", 0.8333, 0.6667, 0.1842], ["N", 0.8333, 0.1667, 0.1842], ["Ga", 0.0, 0.5, 0.227], ["Ga", 0.1667, 0.8333, 0.227], ["Ga", 0.0, 0.0, 0.227], ["Ga", 0.1667, 0.3333, 0.227], ["Ga", 0.3333, 0.6667, 0.227], ["Ga", 0.3333, 0.1667, 0.227], ["Ga", 0.5, 0.5, 0.227], ["Ga", 0.6667, 0.8333, 0.227], ["Ga", 0.5, 0.0, 0.227], ["Ga", 0.6667, 0.3333, 0.227], ["Ga", 0.8333, 0.6667, 0.227], ["Ga", 0.8333, 0.1667, 0.227], ["N", 0.1667, 0.6667, 0.241], ["N", 0.3333, 1.0, 0.241], ["N", 0.1667, 0.1667, 0.241], ["N", 0.3333, 0.5, 0.241], ["N", 0.5, 0.8333, 0.241], ["N", 0.5, 0.3333, 0.241], ["N", 0.6667, 0.6667, 0.241], ["N", 0.8333, 1.0, 0.241], ["N", 0.6667, 0.1667, 0.241], ["N", 0.8333, 0.5, 0.241], ["N", 0.0, 0.8333, 0.241], ["N", 1.0, 0.3333, 0.241], ["H", 0.3333, 1.0, 0.2633], ["H", 0.1667, 0.1667, 0.2633], ["H", 0.3333, 0.5, 0.2633], ["H", 0.5, 0.8333, 0.2633], ["H", 0.6667, 0.6667, 0.2633], ["H", 0.6667, 0.1667, 0.2633], ["H", 0.8333, 0.5, 0.2633], ["H", 0.0, 0.8333, 0.2633], ["H", 1.0, 0.3333, 0.2633], ["Ta", 0.7893, 0.5548, 0.9326], ["Al", 0.8317, 0.4974, 0.7449], ["O", 0.0776, 0.9097, 0.794], ["O", 0.8724, 0.1506, 0.7984], ["O", 0.044, 0.9034, 0.7283], ["O", 0.6609, 0.3882, 0.6514], ["Al", 0.3803, 0.6082, 0.7758], ["Al", 0.2227, 0.0334, 0.7255], ["O", 0.0192, 0.1734, 0.856], ["O", 0.4327, 0.4734, 0.9573], ["O", 0.8607, 0.6875, 0.8244], ["O", 0.2132, 0.5315, 0.7626], ["O", 0.5384, 0.6727, 0.857], ["O", 0.8333, 0.7144, 0.6518], ["Al", 0.7186, 0.7237, 0.8383], ["O", 0.001, 0.5112, 0.9608], ["Al", 0.4473, 0.4113, 0.8131], ["Al", 0.1531, 0.6624, 0.9435], ["O", 0.7014, 0.4068, 0.9596], ["O", 0.6119, 0.9856, 0.9041], ["O", 0.5372, 0.745, 0.6995], ["Al", 0.6191, 0.2708, 0.799], ["Al", 0.1303, 0.6486, 0.6723], ["O", 0.5761, 0.1017, 0.7854], ["O", 0.1674, 0.8217, 0.9595], ["O", 0.0091, 0.672, 0.696], ["O", 0.0812, 0.2691, 0.7504], ["O", 0.8234, 0.7, 0.9615], ["O", 0.8717, 0.1882, 0.9648], ["O", 0.1823, 0.1987, 0.802], ["O", 0.8203, 0.7991, 0.6981], ["O", 0.2439, 0.1085, 0.8498], ["O", 0.9851, 0.4842, 0.7373], ["O", 0.0472, 0.9969, 0.6553], ["Al", 0.8712, 0.0199, 0.8735], ["O", 0.1771, 0.9838, 0.9081], ["Al", 0.6755, 0.3637, 0.6879], ["O", 0.3255, 0.449, 0.7089], ["O", 0.3254, 0.9694, 0.8075], ["O", 0.2396, 0.5778, 0.8617], ["Al", 0.9255, 0.3128, 0.672], ["O", 0.1363, 0.8326, 0.8556], ["Al", 0.1827, 0.988, 0.9466], ["O", 0.0138, 0.4784, 0.654], ["Al", 0.1624, 0.6335, 0.7422], ["O", 0.8808, 0.4976, 0.906], ["O", 0.7252, 0.4806, 0.7158], ["Ta", 0.3761, 0.5979, 0.6843], ["Al", 0.6483, 0.1425, 0.7174], ["O", 0.5834, 0.0237, 0.9615], ["O", 0.1264, 0.4738, 0.9193], ["O", 0.3369, 0.3949, 0.8444], ["O", 0.7816, 0.2231, 0.7457], ["O", 0.2029, 0.1665, 0.7052], ["Al", 0.6924, 0.7301, 0.6703], ["O", 0.7123, 0.4249, 0.7763], ["O", 0.5216, 0.7328, 0.7565], ["Al", 0.9576, 0.3155, 0.735], ["Al", 0.045, 0.7724, 0.8212], ["Al", 0.0765, 0.8148, 0.8929], ["O", 0.024, 0.2973, 0.7002], ["O", 0.6614, 0.8259, 0.8131], ["Al", 0.5844, 0.8788, 0.729], ["O", 0.1466, 0.3512, 0.9606], ["O", 0.7282, 0.9644, 0.7556], ["Al", 0.3899, 0.9678, 0.7684], ["Al", 0.7318, 0.1031, 0.7752], ["O", 0.3732, 0.5088, 0.9069], ["Al", 0.5797, 0.0589, 0.873], ["Al", 0.1697, 0.2973, 0.7166], ["Al", 0.6761, 0.0124, 0.664], ["O", 0.1398, 0.7018, 0.9054], ["O", 0.5079, 0.9861, 0.7365], ["Al", 0.1822, 0.2197, 0.8411], ["O", 0.4563, 0.2588, 0.8067], ["Al", 0.4621, 0.4224, 0.9215], ["O", 0.1918, 0.3071, 0.653], ["Al", 0.2569, 0.0838, 0.7983], ["Al", 0.314, 0.118, 0.8855], ["Al", 0.3246, 0.9325, 0.8449], ["Al", 0.1959, 0.1597, 0.6661], ["Al", 0.3758, 0.5356, 0.8694], ["O", 0.6831, 0.0148, 0.701], ["O", 0.3664, 0.6701, 0.8106], ["O", 0.6814, 0.8658, 0.6502], ["O", 0.2577, 0.8019, 0.755], ["Al", 0.2848, 0.4963, 0.941], ["O", 0.5153, 0.0132, 0.6531], ["O", 0.6527, 0.2395, 0.8761], ["O", 0.3241, 0.1304, 0.9608], ["O", 0.3814, 0.2705, 0.9033], ["Ta", 0.9922, 0.8222, 0.6845], ["O", 0.0966, 0.6511, 0.815], ["Al", 0.51, 0.7829, 0.8334], ["O", 0.7672, 0.0928, 0.8575], ["O", 0.2302, 0.6332, 0.703], ["Ta", 0.7264, 0.0439, 0.9362], ["O", 0.8635, 0.9952, 0.9126], ["O", 0.2522, 0.9632, 0.6935], ["O", 0.792, 0.7521, 0.7706], ["O", 0.0968, 0.3881, 0.814], ["O", 0.8337, 0.8627, 0.8595], ["O", 0.6378, 0.5282, 0.9121], ["O", 0.918, 0.7599, 0.9128], ["O", 0.5316, 0.191, 0.6992], ["Al", 0.8716, 0.8668, 0.9375], ["Ta", 0.896, 0.2505, 0.8333], ["Al", 0.1716, 0.3402, 0.784], ["O", 0.3439, 0.1557, 0.6514], ["Al", 0.8136, 0.3318, 0.8901], ["O", 0.3109, 0.0786, 0.7588], ["O", 0.8318, 0.1607, 0.6497], ["O", 0.5182, 0.582, 0.6564], ["O", 0.8517, 0.2418, 0.9171], ["O", 0.121, 0.7806, 0.6505], ["Al", 0.7723, 0.5974, 0.792], ["Al", 0.1871, 0.5714, 0.8236], ["Al", 0.4088, 0.0689, 0.6745], ["O", 0.363, 0.4437, 0.7833], ["O", 0.7264, 0.8791, 0.9569], ["O", 0.7669, 0.2994, 0.8203], ["O", 0.2967, 0.6533, 0.6518], ["O", 0.4025, 0.0307, 0.8763], ["O", 0.9324, 0.6489, 0.766], ["O", 0.3007, 0.652, 0.9581], ["Al", 0.6833, 0.8161, 0.7762], ["O", 0.9629, 0.4025, 0.8652], ["O", 0.4802, 0.9119, 0.8457], ["Al", 0.0991, 0.5401, 0.8868], ["Al", 0.9751, 0.8233, 0.7627], ["Al", 0.99, 0.3448, 0.9443], ["O", 0.0237, 0.9781, 0.9592], ["O", 0.7846, 0.2892, 0.6927], ["O", 0.6154, 0.5598, 0.8134]]}, "structure_after_r2scan": {"lattice_angstrom": [[9.567, 5.524, 0.0], [-9.567, 5.524, 0.0], [0.0, 0.0, 45.767]], "sites_fractional": [["Ga", 0.9999, 0.4964, 0.6132], ["Ga", 0.1594, 0.8257, 0.6125], ["Ga", 0.002, 0.9946, 0.6143], ["Ga", 0.1702, 0.3293, 0.6143], ["Ga", 0.3285, 0.6638, 0.6121], ["Ga", 0.3365, 0.1664, 0.6113], ["Ga", 0.5009, 0.5054, 0.6163], ["Ga", 0.6677, 0.8338, 0.6104], ["Ga", 0.4977, 0.9998, 0.6119], ["Ga", 0.6651, 0.3389, 0.6147], ["Ga", 0.8343, 0.6673, 0.6135], ["Ga", 0.8346, 0.1661, 0.6098], ["N", 0.1634, 0.6622, 0.598], ["N", 0.33, 0.9948, 0.5991], ["N", 0.1662, 0.1619, 0.599], ["N", 0.3339, 0.4989, 0.6], ["N", 0.4977, 0.8323, 0.599], ["N", 0.4985, 0.3383, 0.5995], ["N", 0.6653, 0.6649, 0.5991], ["N", 0.838, 0.9995, 0.5986], ["N", 0.6652, 0.1693, 0.5992], ["N", 0.8357, 0.501, 0.5998], ["N", 0.9982, 0.832, 0.5982], ["N", 0.0042, 0.3323, 0.5992], ["Ga", 0.1659, 0.666, 0.556], ["Ga", 0.3324, 0.9989, 0.5562], ["Ga", 0.1659, 0.1658, 0.5565], ["Ga", 0.334, 0.4994, 0.557], ["Ga", 0.4991, 0.833, 0.5561], ["Ga", 0.5002, 0.3352, 0.5568], ["Ga", 0.6661, 0.6651, 0.5565], ["Ga", 0.8352, 0.9999, 0.5559], ["Ga", 0.6661, 0.1679, 0.5563], ["Ga", 0.8339, 0.5005, 0.5569], ["Ga", 0.9995, 0.8334, 0.5562], ["Ga", 0.0019, 0.3343, 0.5563], ["N", 0.0, 0.5, 0.5423], ["N", 0.1667, 0.8333, 0.5423], ["N", 0.0, 0.0, 0.5423], ["N", 0.1667, 0.3333, 0.5423], ["N", 0.3333, 0.6667, 0.5423], ["N", 0.3333, 0.1667, 0.5423], ["N", 0.5, 0.5, 0.5423], ["N", 0.6667, 0.8333, 0.5423], ["N", 0.5, 0.0, 0.5423], ["N", 0.6667, 0.3333, 0.5423], ["N", 0.8333, 0.6667, 0.5423], ["N", 0.8333, 0.1667, 0.5423], ["Ga", 0.0, 0.5, 0.4996], ["Ga", 0.1667, 0.8333, 0.4996], ["Ga", 0.0, 0.0, 0.4996], ["Ga", 0.1667, 0.3333, 0.4996], ["Ga", 0.3333, 0.6667, 0.4996], ["Ga", 0.3333, 0.1667, 0.4996], ["Ga", 0.5, 0.5, 0.4996], ["Ga", 0.6667, 0.8333, 0.4996], ["Ga", 0.5, 0.0, 0.4996], ["Ga", 0.6667, 0.3333, 0.4996], ["Ga", 0.8333, 0.6667, 0.4996], ["Ga", 0.8333, 0.1667, 0.4996], ["N", 0.1667, 0.6667, 0.4856], ["N", 0.3333, 1.0, 0.4856], ["N", 0.1667, 0.1667, 0.4856], ["N", 0.3333, 0.5, 0.4856], ["N", 0.5, 0.8333, 0.4856], ["N", 0.5, 0.3333, 0.4856], ["N", 0.6667, 0.6667, 0.4856], ["N", 0.8333, 1.0, 0.4856], ["N", 0.6667, 0.1667, 0.4856], ["N", 0.8333, 0.5, 0.4856], ["N", 0.0, 0.8333, 0.4856], ["N", 1.0, 0.3333, 0.4856], ["Ga", 0.1667, 0.6667, 0.4428], ["Ga", 0.3333, 1.0, 0.4428], ["Ga", 0.1667, 0.1667, 0.4428], ["Ga", 0.3333, 0.5, 0.4428], ["Ga", 0.5, 0.8333, 0.4428], ["Ga", 0.5, 0.3333, 0.4428], ["Ga", 0.6667, 0.6667, 0.4428], ["Ga", 0.8333, 1.0, 0.4428], ["Ga", 0.6667, 0.1667, 0.4428], ["Ga", 0.8333, 0.5, 0.4428], ["Ga", 0.0, 0.8333, 0.4428], ["Ga", 1.0, 0.3333, 0.4428], ["N", 0.0, 0.5, 0.4288], ["N", 0.1667, 0.8333, 0.4288], ["N", 0.0, 0.0, 0.4288], ["N", 0.1667, 0.3333, 0.4288], ["N", 0.3333, 0.6667, 0.4288], ["N", 0.3333, 0.1667, 0.4288], ["N", 0.5, 0.5, 0.4288], ["N", 0.6667, 0.8333, 0.4288], ["N", 0.5, 0.0, 0.4288], ["N", 0.6667, 0.3333, 0.4288], ["N", 0.8333, 0.6667, 0.4288], ["N", 0.8333, 0.1667, 0.4288], ["Ga", 0.0, 0.5, 0.3861], ["Ga", 0.1667, 0.8333, 0.3861], ["Ga", 0.0, 0.0, 0.3861], ["Ga", 0.1667, 0.3333, 0.3861], ["Ga", 0.3333, 0.6667, 0.3861], ["Ga", 0.3333, 0.1667, 0.3861], ["Ga", 0.5, 0.5, 0.3861], ["Ga", 0.6667, 0.8333, 0.3861], ["Ga", 0.5, 0.0, 0.3861], ["Ga", 0.6667, 0.3333, 0.3861], ["Ga", 0.8333, 0.6667, 0.3861], ["Ga", 0.8333, 0.1667, 0.3861], ["N", 0.1667, 0.6667, 0.3721], ["N", 0.3333, 1.0, 0.3721], ["N", 0.1667, 0.1667, 0.3721], ["N", 0.3333, 0.5, 0.3721], ["N", 0.5, 0.8333, 0.3721], ["N", 0.5, 0.3333, 0.3721], ["N", 0.6667, 0.6667, 0.3721], ["N", 0.8333, 1.0, 0.3721], ["N", 0.6667, 0.1667, 0.3721], ["N", 0.8333, 0.5, 0.3721], ["N", 0.0, 0.8333, 0.3721], ["N", 1.0, 0.3333, 0.3721], ["H", 0.3333, 1.0, 0.3498], ["H", 0.1667, 0.1667, 0.3498], ["H", 0.3333, 0.5, 0.3498], ["H", 0.5, 0.8333, 0.3498], ["H", 0.6667, 0.6667, 0.3498], ["H", 0.6667, 0.1667, 0.3498], ["H", 0.8333, 0.5, 0.3498], ["H", 0.0, 0.8333, 0.3498], ["H", 1.0, 0.3333, 0.3498], ["Ga", 0.9982, 0.5018, 0.0019], ["Ga", 0.1689, 0.8329, 0.0014], ["Ga", 0.0029, 0.0009, 0.9996], ["Ga", 0.1627, 0.3323, 0.0006], ["Ga", 0.332, 0.6665, 0.9994], ["Ga", 0.3346, 0.1643, 0.9994], ["Ga", 0.4901, 0.4949, 0.997], ["Ga", 0.6712, 0.8364, 0.9978], ["Ga", 0.5088, 0.0047, 0.9989], ["Ga", 0.6703, 0.3423, 0.9984], ["Ga", 0.8318, 0.671, 0.0015], ["Ga", 0.8354, 0.1688, 0.0037], ["N", 0.1679, 0.6671, 0.0145], ["N", 0.339, 0.998, 0.0141], ["N", 0.1673, 0.1677, 0.0137], ["N", 0.3309, 0.5005, 0.0137], ["N", 0.5021, 0.8323, 0.0123], ["N", 0.5, 0.335, 0.0125], ["N", 0.6588, 0.664, 0.0125], ["N", 0.8355, 0.9986, 0.0145], ["N", 0.6692, 0.1757, 0.0142], ["N", 0.834, 0.5056, 0.0146], ["N", 0.0023, 0.8347, 0.0147], ["N", 0.0011, 0.3379, 0.0159], ["Ga", 0.1672, 0.6668, 0.057], ["Ga", 0.3347, 0.9999, 0.0565], ["Ga", 0.1666, 0.1667, 0.0563], ["Ga", 0.3335, 0.5003, 0.0562], ["Ga", 0.5005, 0.8332, 0.0557], ["Ga", 0.5002, 0.334, 0.0557], ["Ga", 0.6643, 0.666, 0.0558], ["Ga", 0.8337, 0.9988, 0.0568], ["Ga", 0.6662, 0.1683, 0.0566], ["Ga", 0.833, 0.5003, 0.0569], ["Ga", 0.0004, 0.8337, 0.057], ["Ga", 0.0009, 0.3344, 0.0576], ["N", 0.0, 0.5, 0.0707], ["N", 0.1667, 0.8333, 0.0707], ["N", 0.0, 0.0, 0.0707], ["N", 0.1667, 0.3333, 0.0707], ["N", 0.3333, 0.6667, 0.0707], ["N", 0.3333, 0.1667, 0.0707], ["N", 0.5, 0.5, 0.0707], ["N", 0.6667, 0.8333, 0.0707], ["N", 0.5, 0.0, 0.0707], ["N", 0.6667, 0.3333, 0.0707], ["N", 0.8333, 0.6667, 0.0707], ["N", 0.8333, 0.1667, 0.0707], ["Ga", 0.0, 0.5, 0.1135], ["Ga", 0.1667, 0.8333, 0.1135], ["Ga", 0.0, 0.0, 0.1135], ["Ga", 0.1667, 0.3333, 0.1135], ["Ga", 0.3333, 0.6667, 0.1135], ["Ga", 0.3333, 0.1667, 0.1135], ["Ga", 0.5, 0.5, 0.1135], ["Ga", 0.6667, 0.8333, 0.1135], ["Ga", 0.5, 0.0, 0.1135], ["Ga", 0.6667, 0.3333, 0.1135], ["Ga", 0.8333, 0.6667, 0.1135], ["Ga", 0.8333, 0.1667, 0.1135], ["N", 0.1667, 0.6667, 0.1275], ["N", 0.3333, 1.0, 0.1275], ["N", 0.1667, 0.1667, 0.1275], ["N", 0.3333, 0.5, 0.1275], ["N", 0.5, 0.8333, 0.1275], ["N", 0.5, 0.3333, 0.1275], ["N", 0.6667, 0.6667, 0.1275], ["N", 0.8333, 1.0, 0.1275], ["N", 0.6667, 0.1667, 0.1275], ["N", 0.8333, 0.5, 0.1275], ["N", 0.0, 0.8333, 0.1275], ["N", 1.0, 0.3333, 0.1275], ["Ga", 0.1667, 0.6667, 0.1702], ["Ga", 0.3333, 1.0, 0.1702], ["Ga", 0.1667, 0.1667, 0.1702], ["Ga", 0.3333, 0.5, 0.1702], ["Ga", 0.5, 0.8333, 0.1702], ["Ga", 0.5, 0.3333, 0.1702], ["Ga", 0.6667, 0.6667, 0.1702], ["Ga", 0.8333, 1.0, 0.1702], ["Ga", 0.6667, 0.1667, 0.1702], ["Ga", 0.8333, 0.5, 0.1702], ["Ga", 0.0, 0.8333, 0.1702], ["Ga", 1.0, 0.3333, 0.1702], ["N", 0.0, 0.5, 0.1842], ["N", 0.1667, 0.8333, 0.1842], ["N", 0.0, 0.0, 0.1842], ["N", 0.1667, 0.3333, 0.1842], ["N", 0.3333, 0.6667, 0.1842], ["N", 0.3333, 0.1667, 0.1842], ["N", 0.5, 0.5, 0.1842], ["N", 0.6667, 0.8333, 0.1842], ["N", 0.5, 0.0, 0.1842], ["N", 0.6667, 0.3333, 0.1842], ["N", 0.8333, 0.6667, 0.1842], ["N", 0.8333, 0.1667, 0.1842], ["Ga", 0.0, 0.5, 0.227], ["Ga", 0.1667, 0.8333, 0.227], ["Ga", 0.0, 0.0, 0.227], ["Ga", 0.1667, 0.3333, 0.227], ["Ga", 0.3333, 0.6667, 0.227], ["Ga", 0.3333, 0.1667, 0.227], ["Ga", 0.5, 0.5, 0.227], ["Ga", 0.6667, 0.8333, 0.227], ["Ga", 0.5, 0.0, 0.227], ["Ga", 0.6667, 0.3333, 0.227], ["Ga", 0.8333, 0.6667, 0.227], ["Ga", 0.8333, 0.1667, 0.227], ["N", 0.1667, 0.6667, 0.241], ["N", 0.3333, 1.0, 0.241], ["N", 0.1667, 0.1667, 0.241], ["N", 0.3333, 0.5, 0.241], ["N", 0.5, 0.8333, 0.241], ["N", 0.5, 0.3333, 0.241], ["N", 0.6667, 0.6667, 0.241], ["N", 0.8333, 1.0, 0.241], ["N", 0.6667, 0.1667, 0.241], ["N", 0.8333, 0.5, 0.241], ["N", 0.0, 0.8333, 0.241], ["N", 1.0, 0.3333, 0.241], ["H", 0.3333, 1.0, 0.2633], ["H", 0.1667, 0.1667, 0.2633], ["H", 0.3333, 0.5, 0.2633], ["H", 0.5, 0.8333, 0.2633], ["H", 0.6667, 0.6667, 0.2633], ["H", 0.6667, 0.1667, 0.2633], ["H", 0.8333, 0.5, 0.2633], ["H", 0.0, 0.8333, 0.2633], ["H", 1.0, 0.3333, 0.2633], ["Ta", 0.7862, 0.5496, 0.932], ["Al", 0.8181, 0.4868, 0.7452], ["O", 0.0645, 0.8963, 0.7945], ["O", 0.8623, 0.1359, 0.7986], ["O", 0.0326, 0.8931, 0.7286], ["O", 0.6529, 0.3801, 0.652], ["Al", 0.3649, 0.5924, 0.7756], ["Al", 0.2107, 0.0236, 0.7258], ["O", 0.0065, 0.1586, 0.8565], ["O", 0.4292, 0.4686, 0.9576], ["O", 0.8472, 0.6747, 0.8248], ["O", 0.2001, 0.5192, 0.7616], ["O", 0.5234, 0.6589, 0.857], ["O", 0.8255, 0.7096, 0.6521], ["Al", 0.7042, 0.71, 0.8384], ["O", 0.9995, 0.5068, 0.9608], ["Al", 0.4343, 0.3978, 0.8133], ["Al", 0.1506, 0.6598, 0.9437], ["O", 0.6992, 0.4026, 0.9594], ["O", 0.6027, 0.9759, 0.9048], ["O", 0.5255, 0.7349, 0.6997], ["Al", 0.6053, 0.2569, 0.7988], ["Al", 0.122, 0.6422, 0.6724], ["O", 0.5622, 0.0873, 0.7853], ["O", 0.1648, 0.8178, 0.96], ["O", 0.9993, 0.6649, 0.696], ["O", 0.0669, 0.2555, 0.7511], ["O", 0.8206, 0.6929, 0.9615], ["O", 0.87, 0.1817, 0.9649], ["O", 0.168, 0.1818, 0.8028], ["O", 0.8099, 0.791, 0.6986], ["O", 0.2346, 0.0974, 0.8513], ["O", 0.9714, 0.4739, 0.7374], ["O", 0.0407, 0.9934, 0.6555], ["Al", 0.8589, 0.0057, 0.8735], ["O", 0.1722, 0.9763, 0.9085], ["Al", 0.664, 0.3552, 0.6886], ["O", 0.3156, 0.4409, 0.7097], ["O", 0.3132, 0.9566, 0.8077], ["O", 0.226, 0.5646, 0.8621], ["Al", 0.9147, 0.3076, 0.673], ["O", 0.1259, 0.821, 0.8557], ["Al", 0.1791, 0.9832, 0.9467], ["O", 0.0032, 0.4717, 0.6545], ["Al", 0.1494, 0.6225, 0.7422], ["O", 0.8773, 0.4898, 0.9053], ["O", 0.7115, 0.4719, 0.7163], ["Ta", 0.3649, 0.587, 0.6844], ["Al", 0.6359, 0.1314, 0.7182], ["O", 0.582, 0.019, 0.9622], ["O", 0.1195, 0.4622, 0.9188], ["O", 0.3235, 0.3804, 0.8448], ["O", 0.7694, 0.211, 0.7465], ["O", 0.1917, 0.1586, 0.7058], ["Al", 0.6827, 0.7232, 0.6708], ["O", 0.6994, 0.4123, 0.7766], ["O", 0.5071, 0.7193, 0.7568], ["Al", 0.9452, 0.3055, 0.7358], ["Al", 0.0314, 0.758, 0.8215], ["Al", 0.0727, 0.8079, 0.893], ["O", 0.0141, 0.2911, 0.7009], ["O", 0.6476, 0.8131, 0.8133], ["Al", 0.571, 0.8673, 0.7293], ["O", 0.1434, 0.347, 0.961], ["O", 0.7122, 0.9513, 0.7562], ["Al", 0.3763, 0.9549, 0.7683], ["Al", 0.7202, 0.0909, 0.7761], ["O", 0.3661, 0.4975, 0.9069], ["Al", 0.5693, 0.0461, 0.8732], ["Al", 0.1586, 0.2894, 0.7175], ["Al", 0.6689, 0.0068, 0.6647], ["O", 0.1339, 0.6938, 0.9059], ["O", 0.4927, 0.9734, 0.7363], ["Al", 0.17, 0.2046, 0.8419], ["O", 0.4434, 0.2455, 0.807], ["Al", 0.4585, 0.4158, 0.9219], ["O", 0.1904, 0.3058, 0.6535], ["Al", 0.2434, 0.0688, 0.7983], ["Al", 0.3104, 0.1106, 0.8862], ["Al", 0.3141, 0.9213, 0.8451], ["Al", 0.189, 0.1551, 0.6667], ["Al", 0.3619, 0.5219, 0.8694], ["O", 0.6729, 0.0055, 0.7017], ["O", 0.3513, 0.6549, 0.8104], ["O", 0.6747, 0.8608, 0.6507], ["O", 0.2413, 0.7906, 0.755], ["Al", 0.2792, 0.4896, 0.9406], ["O", 0.508, 0.0076, 0.6537], ["O", 0.6413, 0.2272, 0.8763], ["O", 0.3195, 0.125, 0.9614], ["O", 0.3814, 0.2614, 0.9047], ["Ta", 0.9823, 0.8148, 0.6847], ["O", 0.0814, 0.6354, 0.8158], ["Al", 0.495, 0.7682, 0.8331], ["O", 0.7549, 0.079, 0.8579], ["O", 0.2192, 0.6236, 0.703], ["Ta", 0.7218, 0.0364, 0.9362], ["O", 0.8565, 0.986, 0.9129], ["O", 0.2417, 0.956, 0.6937], ["O", 0.7793, 0.7409, 0.771], ["O", 0.0847, 0.3744, 0.8144], ["O", 0.8167, 0.8459, 0.8606], ["O", 0.6336, 0.5243, 0.9122], ["O", 0.915, 0.7535, 0.9133], ["O", 0.5204, 0.1824, 0.7], ["Al", 0.8671, 0.8597, 0.9379], ["Ta", 0.8834, 0.2362, 0.8334], ["Al", 0.1562, 0.3214, 0.7849], ["O", 0.3363, 0.1498, 0.652], ["Al", 0.8025, 0.3209, 0.89], ["O", 0.2983, 0.0672, 0.7591], ["O", 0.8236, 0.1563, 0.6504], ["O", 0.5109, 0.5756, 0.6566], ["O", 0.8428, 0.2345, 0.9174], ["O", 0.1132, 0.7742, 0.6506], ["Al", 0.7586, 0.5848, 0.7923], ["Al", 0.1734, 0.5574, 0.8241], ["Al", 0.3996, 0.0614, 0.675], ["O", 0.3465, 0.4279, 0.7839], ["O", 0.7235, 0.8728, 0.9577], ["O", 0.7522, 0.2823, 0.8201], ["O", 0.2866, 0.6454, 0.6519], ["O", 0.3921, 0.0168, 0.8769], ["O", 0.9186, 0.637, 0.7664], ["O", 0.296, 0.6457, 0.9582], ["Al", 0.669, 0.8029, 0.7765], ["O", 0.9513, 0.3877, 0.8652], ["O", 0.4681, 0.8983, 0.846], ["Al", 0.0848, 0.5287, 0.8871], ["Al", 0.962, 0.8115, 0.7631], ["Al", 0.986, 0.3374, 0.944], ["O", 0.0198, 0.9722, 0.9595], ["O", 0.7728, 0.2804, 0.6938], ["O", 0.6015, 0.5467, 0.8137]]}, "definitions": "The barrier for holes is the channel's valence edge less the insulator's, and that for electrons is the insulator's conduction edge less the channel's. By our own rule, the glass's valence edge passes over one filled level for every 20 anions, which in oxides usually puts it 0.2 to 0.7 eV under the highest, and with nitrogen can put it further. Its conduction edge passes over up to as many empty levels that are spread over fewer than ten atoms.", "run_times": ["r²SCAN and HSE06 on the channel's crystal (4 atoms): 11 s on 16 vCPUs (Intel Xeon).", "melt, quench and vibrations of the glass with PET-MAD, 6 runs (120 atoms): 1,662 to 2,682 s each on 4 vCPUs (AMD EPYC).", "r²SCAN relaxation of the glass in the DFT code, 6 runs (120 atoms): 97 to 299 s each on 16 vCPUs (AMD EPYC, Intel Xeon).", "levels of the glass in the DFT code, once with HSE06 and twice with dielectric-dependent PBE0, 6 runs (120 atoms): 149 to 371 s each on 16 vCPUs (AMD EPYC, Intel Xeon).", "melt and quench of the insulator on the channel with PET-MAD, 10 runs (302 atoms): 1,329 to 1,986 s each on 16 vCPUs (AMD EPYC).", "r²SCAN relaxation of the stack in the DFT code, 10 runs (392 atoms): 284 to 686 s each on 16 vCPUs (AMD EPYC, Intel Xeon)."]}